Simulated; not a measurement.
{"formula": "Nb2Rh2InBi", "space_group": "I-42d", "property": "elastic stiffness", "method": {"name": "r²SCAN, from the stresses under strains of about 1% with the atoms relaxed, at 0 K", "program": "dft", "known_error": "In our tests of r²SCAN on semiconductors and insulators without moments, the bulk modulus was typically 6% from the measured one (167 crystals), and the shear modulus 4%, mostly too high (57)."}, "notes": ["The constants are the independent ones, in Voigt's notation, with x along a and y in the plane of a and b.", "The first three moduli are a polycrystal's, as Hill's means of Reuss's and Voigt's bounds, and they give the sound speeds and the Debye temperature. The hydrostatic bulk modulus is a single crystal's, in the limit of zero pressure. The minimum conductivity is Cahill's estimate of what vibrations alone would carry in the same solid fully disordered, at high temperature, and isn't the crystal's.", "An elastically stable crystal can still have unstable vibrations.", "The values leave out spin–orbit coupling.", "The remaining notes are on the crystal's structure and ground state.", "Without spin–orbit coupling, the gap in r²SCAN of a compound of Pb, Bi or Po can be far wider than the real one, as it is in PbTe and Bi₂Te₃."], "values": {"bulk_modulus_GPa": 157, "shear_modulus_GPa": 58.8, "young_modulus_GPa": 157, "poisson_ratio": 0.33, "elastically_stable": true, "elastic_constants_GPa": {"C11": 238, "C12": 118, "C13": 117, "C33": 233, "C44": 58.1, "C66": 59.1}, "density_g_per_cm3": 9.85, "hydrostatic_bulk_modulus_GPa": 157, "bulk_modulus_bounds_GPa": [157, 157], "shear_modulus_bounds_GPa": [58.8, 58.8], "universal_anisotropy_index": 0.0, "bulk_over_shear_modulus": 2.67, "young_moduli_along_x_y_z_GPa": [159, 159, 156], "linear_compressibilities_along_x_y_z_per_TPa": [2.09, 2.09, 2.19], "longitudinal_sound_speed_km_per_s": 4.89, "transverse_sound_speed_km_per_s": 2.44, "mean_sound_speed_km_per_s": 2.74, "debye_temperature_K": 300, "minimum_lattice_thermal_conductivity_W_per_m_K": 0.74}, "structure": {"cell": {"a": 6.219, "c": 12.471}, "sites": [["Nb", "8c", 0, 0, 0.2448], ["Rh", "8d", 0.2491, 0.25, 0.125], ["In", "4a", 0, 0, 0], ["Bi", "4b", 0, 0, 0.5]], "relaxed_in": "r²SCAN", "starting_structure": "a calculated one from the Open Quantum Materials Database"}, "ground_state": {"method": "r²SCAN", "program": "dft", "energy_above_hull_meV_per_atom": 13, "magnetic_order": "none"}, "run_times": {"this_property": ["r²SCAN relaxation in a fixed cell for the elastic constants, 4 runs (12 atoms, 245 k-points, 4 steps): 26 to 54 s each on 16 vCPUs (AMD EPYC), summing to 2.5 min."]}}